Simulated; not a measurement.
{"material": "amorphous SiO₂/largely crystalline HfO₂ with an oxide layer of 50% Ag and 50% Mg", "family": "dipole layers between amorphous silica and largely crystalline hafnia", "design": {"dopant": "Mg", "codopant": "Ag", "share": 50}, "added_cations_1e14_per_cm2": {"Ag": 3.63, "Mg": 3.63}, "method": "Learned potentials made this structure. NEP89 quenched the two films, and PET-MAD relaxed them, and then, with every mass set to 25 u, melted the middle of the stack at 5000 K, held it at 3200 K for 4.5 ps, cooled it to 1400 K in 9 ps and then to 100 K, and relaxed it. r²SCAN at 500 eV (PAW, Γ point, dipole correction) then relaxed it for up to 12 steps, towards 0.12 eV/Å. Atoms tagged 0 stayed where the potentials put them, and those tagged 2 moved as one body. The undoped stacks' and crystalline oxides' values were calculated beforehand in the DFT code, with the same PAW files. A threshold shift is the vacuum step of a blank, which is the same stack with a layer of HfO₂, less this stack's.", "check_against_measurements": "This method missed its check: for six elements, differences between mean shifts were 0.32 V off, where 0.25 was allowed and predicting no change gives 0.44. That supports a large change's direction, and not its size. The other quantities are unchecked. No measured shift was compared for Ag.", "limits": "There is no silicon channel, gate metal or fixed charge, and the layer was put at the interface by hand. The potentials have no explicit long-range electrostatics. PET-MAD's energies favour large dipoles more than r²SCAN's do, so it probably exaggerates differences between layers. The slab's free faces can set its gap. The melt's height is fixed by an assumed volume for each oxide, which the added thickness mostly repeats.", "note": "This is one small glass. Its step scatters from glass to glass by 0.6 to 1.2 V, depending on the layer, so only the mean of many is a prediction. A state's shares are as the DFT code divides it among the atoms, and another division would give other shares.", "zero_of_the_shifts": "The blank only adds HfO₂ to HfO₂, which should shift nothing, yet its vacuum step lies 0.26 ± 0.05 V from that of the stack with no layer, for an unknown cause. So the zero of these shifts is unsure by about that much, and those from the blank were mostly more negative than the measured ones.", "threshold_shift_of_all_cells_V": {"mean": -0.776, "standard_error": 0.081, "cells": 123, "mean_from_the_stack_with_no_layer": -0.506}, "r2SCAN": {"vacuum_step_hafnia_less_silica_eV": -0.257, "slab_gap_eV": 2.486, "highest_filled_state_shares": {"Si": 0.0, "O": 0.47, "Hf": 0.02, "Mg": 0.01, "Ag": 0.49}, "lowest_empty_state_shares": {"Si": 0.05, "O": 0.44, "Hf": 0.03, "Mg": 0.03, "Ag": 0.47}, "threshold_shift_V": -1.764, "largest_force_left_eV_per_angstrom": 0.082, "dopants": {"Ag": {"effective_coordination_number": 3.24, "oxygen_bond_angstrom": 2.366, "share_of_its_oxygens_on_Si": 0.57, "share_of_its_oxygens_on_Hf": 0.71}, "Mg": {"effective_coordination_number": 4.01, "oxygen_bond_angstrom": 2.004, "share_of_its_oxygens_on_Si": 0.12, "share_of_its_oxygens_on_Hf": 0.94}}, "Si_O_Si_bridges": 45, "oxygens_on_one_Si": 6, "O_O_bonds": 0}, "structure_from_the_learned_potentials": {"cell_angstrom": [10.5, 10.5, 28.0], "elements": "Si O O Si O O Si O O O O O O O O O O O Si Si O Si O O O O Si Si O O Si O O Si Si O Si O Si Si O O O O Si Si O O O O O O O Si Si O O O Si Si Si O O Si O O O Si O O O Si O Hf Hf O Hf O O O Hf O O Hf O O O O O O Hf Hf Hf O O O O Hf O Hf Hf O O Hf Hf O O Hf O Hf Hf O Hf O Hf O Hf O O O O O Hf O O Hf O O O Hf O O O O O O O O O O O Hf O Hf Mg Ag O O Mg Ag Ag Mg O Ag Mg O O O", "tags": "11011001011100100110111101100100010001010000011110010010001101101000101011122212211221222112121122221112122112222112111122112212112121122122111211111111111111", "positions_angstrom": [[4.07, 9.828, 11.419], [3.492, 6.858, 9.591], [6.627, 9.704, 5.339], [9.328, 1.917, 11.777], [7.491, 6.637, 12.096], [6.718, 4.893, 7.532], [4.509, 2.993, 8.246], [5.887, 2.915, 9.102], [7.6, 8.615, 7.63], [0.03, 0.816, 12.118], [8.759, 6.438, 14.354], [7.012, 9.756, 10.143], [5.556, 5.339, 5.195], [1.045, 4.351, 5.856], [4.04, 9.828, 9.807], [8.348, 3.036, 8.196], [1.243, 9.675, 5.47], [7.364, 4.748, 10.158], [1.067, 5.942, 11.161], [0.204, 8.68, 6.246], [4.158, 8.254, 11.812], [6.994, 10.358, 11.675], [2.682, 0.004, 11.971], [0.802, 7.154, 10.068], [4.457, 6.346, 7.315], [7.838, 1.276, 11.536], [3.843, 6.801, 11.163], [7.862, 9.688, 6.415], [9.864, 2.401, 6.159], [1.193, 4.53, 10.361], [4.021, 10.445, 8.355], [7.293, 3.114, 5.747], [2.915, 6.08, 5.222], [0.787, 3.074, 9.813], [3.371, 5.82, 8.378], [4.822, 3.277, 6.666], [7.117, 3.914, 8.776], [9.13, 8.41, 9.797], [1.555, 5.878, 6.112], [7.254, 6.502, 13.751], [3.652, 4.265, 8.795], [3.831, 10.454, 5.235], [1.917, 5.953, 7.693], [3.85, 1.557, 8.445], [6.113, 4.17, 6.194], [1.34, 0.482, 11.171], [5.159, 5.845, 11.27], [10.445, 5.869, 12.291], [5.381, 0.13, 11.927], [1.891, 1.73, 6.088], [5.171, 9.845, 7.374], [1.72, 1.852, 10.38], [8.015, 0.734, 6.904], [0.844, 2.901, 6.592], [6.702, 6.109, 10.8], [9.223, 9.119, 5.737], [2.683, 10.059, 7.52], [0.941, 3.118, 8.206], [0.205, 8.524, 9.429], [7.603, 8.538, 9.256], [2.395, 0.167, 6.033], [2.529, 6.197, 11.878], [7.623, 9.491, 12.868], [8.362, 2.306, 6.725], [0.886, 9.772, 10.209], [4.749, 7.971, 5.316], [0.517, 7.113, 5.854], [4.431, 6.442, 5.701], [6.753, 7.217, 9.633], [0.293, 8.938, 7.853], [9.819, 2.698, 10.435], [5.069, 9.499, 5.774], [8.61, 3.854, 15.397], [1.063, 2.049, 18.701], [3.783, 0.202, 17.194], [3.786, 9.124, 20.985], [4.903, 7.376, 21.274], [6.268, 0.373, 22.747], [5.51, 9.696, 16.62], [3.784, 5.629, 20.986], [4.901, 0.374, 21.272], [6.376, 7.654, 14.497], [10.352, 0.348, 19.138], [7.566, 9.118, 22.375], [3.786, 2.126, 20.984], [5.226, 7.439, 19.168], [9.036, 5.622, 20.986], [6.312, 2.118, 20.788], [8.71, 0.368, 22.797], [0.904, 4.054, 14.65], [0.956, 5.587, 18.628], [2.318, 9.123, 22.379], [9.064, 3.729, 17.31], [3.462, 3.876, 22.798], [5.083, 3.918, 19.194], [2.109, 3.294, 17.559], [8.71, 3.867, 22.796], [4.9, 3.877, 21.272], [8.715, 7.37, 22.803], [7.563, 2.118, 22.373], [7.016, 9.636, 15.031], [2.656, 1.012, 15.718], [10.454, 9.207, 17.156], [2.315, 2.125, 22.374], [9.803, 4.655, 13.938], [1.019, 3.875, 22.748], [9.037, 9.118, 20.985], [6.418, 9.056, 18.48], [5.492, 5.518, 17.012], [10.154, 7.37, 21.277], [10.15, 3.87, 21.273], [1.066, 9.113, 20.795], [7.566, 5.619, 22.375], [10.245, 2.024, 17.153], [1.3, 9.236, 18.624], [3.467, 7.377, 22.805], [6.358, 2.017, 18.591], [0.236, 7.413, 19.088], [4.786, 2.168, 17.335], [7.702, 1.97, 17.024], [6.314, 9.116, 20.791], [6.274, 7.37, 22.748], [9.039, 0.25, 17.367], [7.573, 4.009, 18.586], [6.269, 3.873, 22.746], [2.315, 5.625, 22.378], [8.881, 0.231, 15.23], [1.062, 2.118, 20.79], [7.725, 7.277, 18.57], [3.946, 4.209, 17.521], [6.313, 5.62, 20.79], [7.876, 9.039, 16.836], [1.063, 5.619, 20.792], [5.112, 0.263, 19.07], [9.984, 5.601, 17.22], [3.461, 0.376, 22.797], [9.035, 2.117, 20.982], [2.846, 8.944, 17.499], [1.024, 7.369, 22.753], [1.02, 0.375, 22.747], [7.609, 0.227, 18.821], [6.448, 5.799, 18.735], [2.389, 0.59, 18.701], [10.151, 0.369, 21.273], [8.038, 2.016, 14.95], [9.497, 8.13, 12.561], [2.769, 5.76, 18.048], [3.818, 4.104, 15.451], [2.147, 2.937, 15.538], [0.685, 0.224, 15.066], [6.437, 3.26, 12.647], [5.063, 5.623, 15.161], [10.436, 3.832, 19.151], [4.988, 2.386, 14.848], [9.285, 7.546, 17.407], [9.092, 2.916, 13.018], [6.381, 5.138, 13.877], [6.438, 0.957, 14.466]]}, "structure_after_r2SCAN": {"cell_angstrom": [10.5, 10.5, 28.0], "elements": "Si O O Si O O Si O O O O O O O O O O O Si Si O Si O O O O Si Si O O Si O O Si Si O Si O Si Si O O O O Si Si O O O O O O O Si Si O O O Si Si Si O O Si O O O Si O O O Si O Hf Hf O Hf O O O Hf O O Hf O O O O O O Hf Hf Hf O O O O Hf O Hf Hf O O Hf Hf O O Hf O Hf Hf O Hf O Hf O Hf O O O O O Hf O O Hf O O O Hf O O O O O O O O O O O Hf O Hf Mg Ag O O Mg Ag Ag Mg O Ag Mg O O O", "tags": "11011001011100100110111101100100010001010000011110010010001101101000101011122212211221222112121122221112122112222112111122112212112121122122111211111111111111", "positions_angstrom": [[4.099, 9.823, 11.409], [3.522, 6.852, 9.589], [6.627, 9.704, 5.339], [9.361, 1.918, 11.744], [7.577, 6.657, 12.05], [6.718, 4.893, 7.532], [4.509, 2.993, 8.246], [5.888, 2.918, 9.095], [7.6, 8.615, 7.63], [0.054, 0.82, 12.082], [8.873, 6.476, 14.322], [7.041, 9.78, 10.098], [5.556, 5.339, 5.195], [1.045, 4.351, 5.856], [4.048, 9.815, 9.797], [8.348, 3.036, 8.196], [1.243, 9.675, 5.47], [7.382, 4.753, 10.145], [1.102, 5.939, 11.134], [0.204, 8.68, 6.246], [4.181, 8.252, 11.805], [7.034, 10.365, 11.639], [2.706, -0.004, 11.949], [0.844, 7.156, 10.048], [4.457, 6.346, 7.315], [7.872, 1.286, 11.491], [3.875, 6.795, 11.162], [7.862, 9.688, 6.415], [9.864, 2.401, 6.159], [1.247, 4.534, 10.328], [4.021, 10.445, 8.355], [7.293, 3.114, 5.747], [2.915, 6.08, 5.222], [0.819, 3.074, 9.811], [3.371, 5.82, 8.378], [4.822, 3.277, 6.666], [7.117, 3.914, 8.776], [9.146, 8.378, 9.778], [1.555, 5.878, 6.112], [7.372, 6.511, 13.706], [3.652, 4.265, 8.795], [3.831, 10.454, 5.235], [1.917, 5.953, 7.693], [3.85, 1.557, 8.445], [6.113, 4.17, 6.194], [1.366, 0.482, 11.152], [5.197, 5.852, 11.273], [10.461, 5.861, 12.236], [5.418, 0.121, 11.894], [1.891, 1.73, 6.088], [5.171, 9.845, 7.374], [1.754, 1.852, 10.365], [8.015, 0.734, 6.904], [0.844, 2.901, 6.592], [6.739, 6.119, 10.796], [9.223, 9.119, 5.737], [2.683, 10.059, 7.52], [0.941, 3.118, 8.206], [0.217, 8.52, 9.431], [7.618, 8.534, 9.254], [2.395, 0.167, 6.033], [2.558, 6.188, 11.864], [7.696, 9.47, 12.784], [8.362, 2.306, 6.725], [0.899, 9.774, 10.188], [4.749, 7.971, 5.316], [0.517, 7.113, 5.854], [4.431, 6.442, 5.701], [6.756, 7.222, 9.622], [0.293, 8.938, 7.853], [9.847, 2.702, 10.404], [5.069, 9.499, 5.774], [8.726, 3.845, 15.346], [1.245, 2.0, 18.58], [3.958, 0.17, 17.083], [3.996, 9.078, 20.865], [5.113, 7.329, 21.154], [6.478, 0.326, 22.626], [5.686, 9.667, 16.52], [3.994, 5.583, 20.865], [5.111, 0.328, 21.151], [6.472, 7.652, 14.431], [10.538, 0.304, 19.007], [7.777, 9.072, 22.254], [3.996, 2.08, 20.863], [5.429, 7.399, 19.041], [9.246, 5.575, 20.866], [6.522, 2.072, 20.668], [8.921, 0.322, 22.676], [1.025, 4.022, 14.505], [1.157, 5.535, 18.51], [2.528, 9.076, 22.258], [9.252, 3.686, 17.243], [3.672, 3.83, 22.678], [5.265, 3.867, 19.07], [2.278, 3.272, 17.456], [8.921, 3.821, 22.675], [5.111, 3.831, 21.151], [8.926, 7.324, 22.682], [7.773, 2.072, 22.252], [7.156, 9.618, 14.966], [2.854, 1.014, 15.607], [10.643, 9.174, 17.012], [2.525, 2.078, 22.254], [9.889, 4.647, 13.904], [1.229, 3.829, 22.627], [9.248, 9.072, 20.865], [6.607, 9.01, 18.381], [5.672, 5.459, 16.896], [10.365, 7.324, 21.157], [10.361, 3.824, 21.152], [1.276, 9.067, 20.674], [7.776, 5.573, 22.254], [10.434, 1.977, 17.02], [1.479, 9.191, 18.49], [3.677, 7.331, 22.684], [6.533, 1.983, 18.483], [0.436, 7.368, 18.945], [4.979, 2.132, 17.211], [7.887, 1.931, 16.948], [6.524, 9.07, 20.67], [6.484, 7.324, 22.628], [9.21, 0.209, 17.276], [7.763, 3.972, 18.498], [6.479, 3.827, 22.626], [2.525, 5.579, 22.257], [9.027, 0.212, 15.141], [1.272, 2.072, 20.67], [7.93, 7.213, 18.44], [4.129, 4.169, 17.405], [6.524, 5.574, 20.669], [8.054, 8.999, 16.741], [1.274, 5.572, 20.672], [5.289, 0.217, 18.945], [10.2, 5.539, 17.08], [3.672, 0.33, 22.676], [9.245, 2.071, 20.862], [3.005, 8.914, 17.337], [1.234, 7.323, 22.633], [1.23, 0.328, 22.627], [7.791, 0.183, 18.732], [6.643, 5.758, 18.618], [2.572, 0.55, 18.576], [10.362, 0.323, 21.152], [8.165, 1.997, 14.893], [9.592, 8.148, 12.594], [2.97, 5.723, 17.952], [3.952, 4.079, 15.332], [2.279, 2.933, 15.434], [0.867, 0.19, 15.034], [6.528, 3.255, 12.583], [5.19, 5.605, 15.061], [10.621, 3.78, 19.028], [5.117, 2.351, 14.73], [9.481, 7.487, 17.26], [9.148, 2.934, 12.968], [6.546, 5.125, 13.819], [6.577, 0.932, 14.371]]}, "run_times": ["melt and quench of 2 cells with the learned potential PET-MAD, 64 runs (158 atoms): 2,712 to 5,168 s each on 4 vCPUs (AMD EPYC, Intel Xeon).", "r²SCAN relaxation, 124 runs (158 atoms): 103 to 993 s each on 16 vCPUs (AMD EPYC, Intel Xeon).", "HSE06 single point, 3 runs (158 atoms): 887 to 1,082 s each on 16 vCPUs (Intel Xeon)."]}